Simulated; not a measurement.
{"formula": "ZrPdAl", "space_group": "P6_3/mmc", "property": "plasma frequency and Fermi velocity", "method": {"name": "r²SCAN", "program": "The DFT code and BoltzTraP2 26.3.1", "known_error": "In our tests on 28 metals, its plasma frequencies missed the measured ones by 13% in the median and were mostly too high, most of all in the magnets Fe and FeSn, at 1.7 and 2.6 times the measured."}, "notes": ["BoltzTraP2 interpolated the bands from 396 irreducible k-points. The sums over the Fermi surface are at 300 K, without spin–orbit coupling. The plasma frequency is Drude's, unscreened. All electrons are taken to have one mean free path λ, which isn't calculated. Correlations that make electrons heavier are left out."], "caution": "The crystal's structure or ground state is in some doubt; see the notes after the results.", "structure": {"cell": {"a": 4.573, "c": 5.694}, "sites": [["Zr", "2a", 0, 0, 0], ["Pd", "2c", "1/3", "2/3", 0.25], ["Al", "2d", "1/3", "2/3", 0.75]], "relaxed_in": "r²SCAN", "starting_structure": "a calculated one from the Alexandria database"}, "values": {"plasma_frequency_eV": 4.91, "rms_fermi_velocity_1e5_m_per_s": 5.5, "resistivity_times_mean_free_path_1e-16_ohm_m2": 11.6, "lowest_plasma_frequency_eV": 2.94, "highest_plasma_frequency_eV": 7.42, "resistivity_times_mean_free_path_along_best_axis_1e-16_ohm_m2": 5.32, "resistivity_times_mean_free_path_along_worst_axis_1e-16_ohm_m2": 28.3}, "ground_state": {"method": "r²SCAN", "program": "dft", "energy_above_hull_meV_per_atom": 57, "magnetic_order": "none"}, "notes_on_the_results": {"notes": ["The plasma frequency is 2.94 eV in the ab plane and 7.42 along c, with a root mean square of 4.91. On their own k-mesh, these sums have 0.53 states per eV and atom at the Fermi level.", "The resistivity times λ is 28.3 × 10⁻¹⁶ Ω m² in the ab plane and 5.32 along c, with a harmonic mean of 11.6.", "The remaining notes are on the crystal's structure and ground state.", "The crystal lies 57 meV per atom above another structure of this formula, one built by analogy with a form of ZrPtAl, in space group P-62c."]}, "run_times": {"this_property": ["r²SCAN single point with band energies, 4 runs (6 atoms, 567 k-points): from 8 s (bands at 70 k-points) to 11 s (bands at 320 k-points) on 4 vCPUs (AMD EPYC), summing to 39 s.", "r²SCAN single point with band energies (6 atoms, 567 k-points, bands at 396 k-points): 6 s on 16 vCPUs (Intel Xeon).", "BoltzTraP2, band interpolation and Boltzmann transport, 3 runs (6 atoms, 7 bands): from 6 s (70 irreducible k-points) to 8 s (396 irreducible k-points) on 4 vCPUs (AMD EPYC), summing to 20 s.", "Together these used 5.5 vCPU-minutes."]}}